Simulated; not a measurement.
{"formula": "Rb3ZrSe3", "space_group": "C2/m", "property": "refractive index and optical absorption", "method": {"name": "r²SCAN+rVV10 by independent particles, moved to HSE06's gap, without excitons, local fields, phonons or spin–orbit coupling", "program": "dft", "known_error": "In our tests on 54 crystals with direct gaps over 1.2 eV, it missed the refractive index measured below the gap by 3% on average, while Abbe numbers were about a quarter too high, and absorption near the edge was often only half the measured."}, "caution": "The crystal's structure or ground state is in some doubt; see the notes after the results.", "values": {"refractive_index_at_long_wavelengths": 2.13, "electronic_permittivity": 4.55, "refractive_index_at_589_nm": 2.23, "refractive_index_at_589_nm_by_polarisation": {"at 12° from a": 2.07, "along b": 2.13, "at 26° from c": 2.49}, "birefringence_at_long_wavelengths": 0.212, "birefringence_at_589_nm": 0.423, "abbe_number": null, "onset_of_direct_absorption_at_1_per_μm_eV": 1.34, "onset_above_band_gap_eV": 0.38, "onset_of_direct_absorption_at_10_per_μm_eV": 3.23, "direct_absorption_at_589_nm_per_μm": 3.8, "efficiency_of_an_ideal_solar_cell_0.5_μm_thick_by_direct_absorption_percent": 22.3}, "structure": {"cell": {"a": 9.155, "b": 13.73, "c": 8.416, "beta": 104.09}, "sites": [["Rb", "4g", 0, 0.1695, 0], ["Rb", "4h", 0, 0.2734, 0.5], ["Rb", "4i", 0.3904, 0, 0.1357], ["Zr", "4i", 0.1563, 0, 0.6394], ["Se", "4i", 0.1175, 0, 0.3193], ["Se", "8j", 0.209, 0.3484, 0.2225]], "relaxed_in": "r²SCAN+rVV10", "starting_structure": "a calculated one from the Alexandria database"}, "ground_state": {"method": "r²SCAN+rVV10", "program": "dft", "energy_above_hull_meV_per_atom": 35, "magnetic_order": "none"}, "notes_on_the_results": {"notes": ["Every transition is moved up by 0.40 eV, which makes the least direct gap 1.03 eV, as in HSE06. The band gap in HSE06 is 0.96 eV, and without phonons nothing is absorbed between the two.", "The transition across r²SCAN+rVV10's least direct gap, at Γ, is forbidden or nearly so: its Kane energy 2|p|²/m is under 0.01 eV. The first transition at that point whose mean Kane energy is 1 eV or more lies 2.37 eV higher.", "Direct absorption that is under 1 per μm, but can still matter in a thick piece, begins at the least direct gap of 1.03 eV.", "Some polarisation reaches 1 per μm at 1.24 eV, and at 1.44 eV all of them do, a spread of 0.20 eV. The first polarisation lies perpendicular to the bc plane and the last nearly perpendicular to the ab plane, 67° apart.", "Up to 8 eV, the mean ε₂, smoothed by 0.1 eV, has 7 peaks, of which the lowest in energy and the most prominent are 1.1 at 1.6 eV, 2.8 at 3.3 eV, 5.5 at 5.1 eV and 5.1 at 6.2 eV.", "Light of 589 nm lies above the direct gap, so the index there is the real part of a complex one, which we haven't tested and which can change fast with the wavelength. The mean index doesn't rise from 656 nm to 486, where it is 2.19 and 2.13, so it has no Abbe number.", "Sunlight (AM1.5G) offers 50.3 mA/cm² above the band gap of 0.96 eV, of which a film 500 nm thick on a mirror, with no reflection at its front, absorbs 36.4 by direct transitions. With only the radiative loss of a perfect absorber with that gap, a film's efficiency would be 22.3%.", "The onsets share the error of HSE06's gap. In our tests on 27 semiconductors to which it gave under 1 eV, HSE06 missed the measured gap by 0.2 eV on average.", "The remaining notes are on the crystal's structure and ground state.", "At its size, the gap in r²SCAN+rVV10 is typically 20 to 40% too narrow, by our tests, and can be under half the real one."]}, "run_times": {"this_property": ["HSE06 single point with band energies (14 atoms, 30 k-points, bands at 5 k-points): 36 s on 32 vCPUs (Intel Xeon).", "r²SCAN+rVV10 single point with independent-particle optics (14 atoms, 84 k-points, 184 bands, k·p interpolation between the k-points): 73 s on 16 vCPUs (Intel Xeon).", "r²SCAN+rVV10 single point with independent-particle optics (14 atoms, 84 k-points, 1 k-point for the optics, 35 empty bands): 21 s on 16 vCPUs (AMD EPYC).", "Together these used 44 vCPU-minutes."]}}